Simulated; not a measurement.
{"formula": "Ba3Ga2SnO8", "space_group": "P-3m1", "property": "phonon spectrum", "method": {"name": "harmonic phonons by finite displacements in r²SCAN", "program": "Our DFT code for the forces and phonopy 4.13 for the interpolation, with our own scripts for the force constants and sums", "known_error": "In our tests of r²SCAN, 11 of 136 crystals with a measured structure had an imaginary mode, and in 7 crystals whose lowest mode was at 20i to 73i cm⁻¹, VASP's lay within 9 cm⁻¹ of it."}, "notes": ["The force constants are from frozen waves at 4 distinct wavevectors, on a superlattice that is at least 11 Å across.", "The LO–TO splitting is from Born charges and ε∞ found by perturbation theory in our DFT code with r²SCAN.", "The optical frequencies at Γ are without the shift of the longitudinal modes.", "The zone's boundary is listed only where a wave doubles the cell.", "The dispersion's lines are in the reciprocal axes of the conventional cell, and run from Γ up to the wave that doubles the primitive cell. A point with * is interpolated, which is least sure for the lowest branches, and can make a real mode imaginary. At ζ = 0 the longitudinal modes have their shift for that direction.", "A negative frequency is an imaginary one.", "The values leave out spin–orbit coupling.", "The remaining notes are on the crystal's structure and ground state.", "The gap in r²SCAN is typically 20 to 30% too narrow, by our tests."], "caution": "Some of these results are doubtful; see the notes after them.", "structure": {"cell": {"a": 5.79, "c": 7.445}, "sites": [["Ba", "1a", 0, 0, 0], ["Ba", "2d", "1/3", "2/3", 0.3334], ["Ga", "2d", "1/3", "2/3", 0.7732], ["Sn", "1b", 0, 0, 0.5], ["O", "2d", "1/3", "2/3", 0.0101], ["O", "6i", 0.1638, 0.8362, 0.6682]], "relaxed_in": "r²SCAN", "starting_structure": "a calculated one from the Alexandria database"}, "values": {"has_imaginary_modes": true, "most_imaginary_frequency_cm-1": -95, "most_imaginary_at": "A", "highest_frequency_cm-1": 821, "optical_frequencies_at_gamma_cm-1": [-86, -86, 83, 83, 92, 99, 100, 100, 120, 120, 120, 139, 139, 141, 172, 172, 191, 221, 221, 243, 266, 266, 269, 274, 274, 288, 288, 305, 318, 318, 369, 585, 585, 633, 633, 716, 743, 782, 782], "highest_longitudinal_frequency_at_gamma_cm-1": 821, "frequencies_at_zone_boundary_cm-1": {"A": [-95, -95, 43, 43, 78, 78, 85, 85, 112, 118, 120, 124, 124, 128, 133, 133, 135, 190, 190, 191, 225, 228, 228, 253, 253, 265, 272, 272, 294, 294, 318, 318, 347, 404, 585, 585, 633, 633, 734, 778, 779, 820], "M": [-73, -50, -22, 74, 84, 86, 90, 91, 99, 107, 115, 119, 132, 168, 170, 174, 177, 191, 191, 212, 216, 227, 239, 245, 247, 262, 271, 290, 295, 320, 320, 351, 371, 390, 587, 634, 658, 685, 721, 759, 765, 774], "L": [-48, -26, -19, 86, 87, 89, 100, 105, 108, 112, 114, 120, 132, 149, 168, 171, 183, 197, 201, 214, 217, 218, 242, 242, 255, 259, 269, 282, 297, 301, 308, 348, 376, 388, 587, 634, 659, 682, 707, 766, 770, 786]}, "dispersion_cm-1": {"(ζ, 0, 0)": {"ζ = 0": [-86, -26, 0, 0, 0, 83, 83, 92, 99, 100, 109, 120, 120, 120, 139, 141, 150, 172, 172, 191, 221, 236, 243, 266, 269, 274, 274, 288, 288, 305, 319, 319, 369, 379, 585, 585, 633, 710, 716, 743, 782, 782], "ζ = 1/4*": [-81, 32, 37, 48, 68, 74, 88, 92, 99, 104, 111, 126, 130, 139, 148, 153, 153, 187, 188, 211, 216, 231, 232, 255, 262, 265, 265, 288, 296, 311, 319, 347, 361, 386, 586, 615, 633, 707, 717, 748, 776, 779], "ζ = 1/2": [-73, -50, -22, 74, 84, 86, 90, 91, 99, 107, 115, 119, 132, 168, 170, 174, 177, 191, 191, 212, 216, 227, 239, 245, 247, 262, 271, 290, 295, 320, 320, 351, 371, 390, 587, 634, 658, 685, 721, 759, 765, 774]}, "(ζ, ζ, 0)": {"ζ = 0": [-86, -26, 0, 0, 0, 83, 83, 92, 99, 100, 109, 120, 120, 120, 139, 141, 150, 172, 172, 191, 221, 236, 243, 266, 269, 274, 274, 288, 288, 305, 319, 319, 369, 379, 585, 585, 633, 710, 716, 743, 782, 782], "ζ = 1/3*": [-90, -35, -35, 81, 87, 87, 96, 96, 97, 109, 138, 138, 143, 159, 159, 178, 182, 186, 186, 206, 206, 217, 238, 255, 255, 279, 279, 297, 298, 298, 321, 349, 382, 382, 609, 609, 662, 707, 707, 764, 766, 766], "ζ = 1/2": [-73, -50, -22, 74, 84, 86, 90, 91, 99, 107, 115, 119, 132, 168, 170, 174, 177, 191, 191, 212, 216, 227, 239, 245, 247, 262, 271, 290, 295, 320, 320, 351, 371, 390, 587, 634, 658, 685, 721, 759, 765, 774]}, "(0, 0, ζ)": {"ζ = 0": [-86, -86, 0, 0, 0, 83, 83, 92, 100, 100, 108, 120, 120, 120, 139, 139, 172, 172, 178, 191, 221, 221, 243, 266, 266, 269, 274, 274, 288, 288, 319, 319, 369, 393, 585, 585, 633, 633, 743, 765, 782, 821], "ζ = 1/4*": [-91, -91, 27, 27, 68, 84, 84, 90, 90, 106, 113, 120, 122, 122, 137, 137, 164, 181, 181, 191, 224, 224, 237, 260, 260, 265, 273, 273, 291, 291, 318, 318, 357, 399, 585, 585, 633, 633, 737, 772, 781, 820], "ζ = 1/2": [-95, -95, 43, 43, 78, 78, 85, 85, 112, 118, 120, 124, 124, 128, 133, 133, 135, 190, 190, 191, 225, 228, 228, 253, 253, 265, 272, 272, 294, 294, 318, 318, 347, 404, 585, 585, 633, 633, 734, 778, 779, 820]}}, "density_of_states": {"bin_width_cm-1": 50, "percent_of_modes": [3, 11, 16, 11, 11, 14, 5, 6, 0, 0, 0, 2, 4, 3, 3, 7, 0], "percent_imaginary": 4.9}, "mean_frequency_cm-1": null, "zero_point_energy_meV_per_atom": null, "vibrational_entropy_J_per_K_mol_atoms": null, "isochoric_heat_capacity_J_per_K_mol_atoms": null}, "ground_state": {"method": "r²SCAN", "program": "our DFT code", "energy_above_hull_meV_per_atom": 66, "magnetic_order": "none"}, "notes_on_the_results": {"notes": ["There are imaginary modes at 4 of the 4 wavevectors that were calculated. The lowest calculated mode is 95i cm⁻¹ at A. It has 68% of its kinetic energy on O and 32% on Ba, and moves the atoms mostly perpendicular to c. O moves furthest. So the crystal would distort at 0 K, unless zero-point motion prevents it. Heat can make such a structure stable, which harmonic phonons can't show.", "The sums over the modes don't count as values, since they need every mode to be real. With every imaginary mode, which is 4.9% of all, taken as a real one of the same size, the sums over the zone give a mean frequency of 285 cm⁻¹, a zero-point energy of 53.0 meV per atom, and at 298 K an entropy of 27.4 and a heat capacity of 20.6 J/(K·mol of atoms). The lowest gap in the spectrum runs from 404 to 585 cm⁻¹."]}, "run_times": {"this_property": ["Our DFT code, r²SCAN single point (14 atoms, 144 k-points): 22 s on 4 vCPUs (Intel Xeon).", "Our DFT code, r²SCAN single point, 49 runs: from 6 s (14 atoms, 144 k-points) to 45 s (28 atoms, 72 k-points) on 16 vCPUs, summing to 18 min.", "Our DFT code, r²SCAN DFPT permittivity and Born charges with their ground state (14 atoms, 48 k-points, further k-points of its own for the field's response): 27 s on 16 vCPUs (Intel Xeon).", "phonopy, phonon spectrum and thermal properties from given force constants (14 atoms): 4 s on 4 vCPUs (AMD EPYC).", "phonopy, phonon density of states from given force constants (14 atoms): 3 s on 4 vCPUs (AMD EPYC).", "phonopy, phonon dispersion from given force constants (14 atoms): 2 s on 4 vCPUs (AMD EPYC).", "Together these used 4.9 vCPU-hours."]}}